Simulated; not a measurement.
{"formula": "La3Pd2PtSn3", "space_group": "P-62m", "property": "Bader charges", "method": {"name": "r²SCAN, with Bader's analysis of the density", "program": "our DFT code", "known_error": "In our tests on over 100 crystals, our DFT code's and VASP's mean charges of an element differed by 0.01 e in the median, and by about 0.3 e at most, in perchlorates, where our DFT code's match a calculation with all the electrons."}, "notes": ["A Bader charge is not an oxidation state: in a salt it's usually smaller, and in an alloy it also counts how the atoms share the space.", "Our own script averages the atoms' charges, and gives any maximum of the density on a bond between two like atoms of a non-metal or metalloid to those atoms.", "Electrons between the atoms, as in an electride, count as an atom's unless the density has a maximum there.", "The values leave out spin–orbit coupling."], "structure": {"cell": {"a": 7.709, "c": 4.195}, "sites": [["La", "3f", 0.4127, 0, 0], ["Pd", "2d", "1/3", "2/3", 0.5], ["Pt", "1a", 0, 0, 0], ["Sn", "3g", 0.7526, 0, 0.5]], "relaxed_in": "r²SCAN", "starting_structure": "a calculated one from the Open Quantum Materials Database"}, "values": {"mean_charges_e": {"La": 1.46, "Pd": -1.2, "Pt": -1.42, "Sn": -0.18}, "mean_basin_volumes_Å3": {"La": 22.2, "Pd": 25.0, "Pt": 24.6, "Sn": 24.9}}, "ground_state": {"method": "r²SCAN", "program": "our DFT code", "energy_above_hull_meV_per_atom": 14, "magnetic_order": "none"}, "run_times": {"this_property": ["Our DFT code, r²SCAN single point with Bader charges (9 atoms, 588 k-points): 52 s on 4 vCPUs (AMD EPYC)."]}}